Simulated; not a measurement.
{"formula": "EuHg5", "space_group": "Cmmm", "property": "Mössbauer parameters", "of": {"nucleus": "151Eu"}, "method": {"name": "r²SCAN", "program": "dft", "known_error": "In our tests its isomer shifts missed 26 measured ones by 1.3 mm/s on average, of a range of 14."}, "notes": ["The parameters are for atoms at rest. Velocities are for the γ ray of 21.54 keV. The coupling is eQVzz, for the ground level's tabulated quadrupole moment Q of +903 mb (Stone, IAEA, INDC(NDS)-0833, 2021).", "The isomer shift is against EuF₃, from the density at the nucleus by a straight line that is fitted to the measured shifts of 26 sites. It spreads the shifts of Eu(II) about half as widely again as they are measured. For Eu(III) it has held only in oxides and a fluoride. Beside Cl and Br, r²SCAN left that ion partly divalent, and its shift 4 mm/s too low. We haven't compared this nucleus's calculated couplings with measured ones.", "Spin–orbit coupling is left out, which can move the gradients at and beside Eu and Hg. In our tests it moved some heavy elements' by next to nothing, and Bi's in Bi₂Se₃ by over half.", "The gradients are those of the magnetic state, whose order, uneven filling of the orbitals or slight distortion can give a site a gradient or an asymmetry that the structure's symmetry forbids.", "In a metal, Eu that is really trivalent or of intermediate valence can come out too nearly divalent, with a shift that is several mm/s too low.", "The remaining notes are on the crystal's structure and ground state.", "r²SCAN puts Eu's filled 4f levels too high, which narrows the gap of a compound of divalent Eu or closes it, and its volume can be 5% too small.", "r²SCAN can choose the wrong magnetic order in a metal."], "caution": "Some of these results are doubtful; see the notes after them.", "structure": {"cell": {"a": 4.643, "b": 13.804, "c": 4.846}, "sites": [["Eu", "2a", 0, 0, 0], ["Hg", "2c", 0.5, 0, 0.5], ["Hg", "4i", 0, 0.3292, 0], ["Hg", "4j", 0, 0.1674, 0.5]], "relaxed_in": "r²SCAN", "starting_structure": "a calculated one from the Open Quantum Materials Database"}, "values": {"sites": {"Eu": {"isomer_shift_mm_per_s": -10.3, "quadrupole_coupling_mm_per_s": -3.53, "Vzz_1e21_V_per_m2": -2.81, "asymmetry": 0.57, "Vzz_axis": "along a"}}}, "ground_state": {"method": "r²SCAN", "program": "dft", "energy_above_hull_meV_per_atom": 7, "magnetic_order": "antiferromagnetic"}, "notes_on_the_results": {"notes": ["At Eu, a coarser mesh of k-points changes the quadrupole coupling by 0.30 mm/s.", "No hyperfine field is given, since in our tests at Eu and Gd its contact part was 3 to 8 times the whole measured field.", "The remaining notes are on the crystal's structure and ground state.", "The crystal lies 7 meV per atom above another structure of this formula, one built by analogy with a form of SrHg₅, in space group C2/m.", "A non-collinear magnetic order, of which none was calculated, is likely to be lower."]}, "run_times": {"this_property": ["r²SCAN single point with electric field gradients, 2 runs (12 atoms, spin-polarised): 60 s (288 k-points) and 2.8 min (640 k-points) on 16 vCPUs (Intel Xeon)."]}}